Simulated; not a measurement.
{"formula": "As2Se3", "space_group": "P2_1/c", "property": "vacancy", "of": {"defect": "As vacancy", "site": ["As", "4e", 0.1074, 0.1756, 0.4892], "ends_as": "Se on As's site beside a vacancy of Se", "charge": 0}, "method": {"name": "r²SCAN+rVV10 supercell, relaxed in a fixed cell", "program": "dft", "known_error": "In 25 pure metals the vacancy's energy was 0.3 eV from the measured one on average and up to 1.1 eV off, and five vacancies other than O's in compounds with a gap were 0.2 to 1.1 eV too low; no alloy or metallic compound was checked, and of magnetic compounds only two oxides, whose O vacancies were 0.3 and 0.9 eV too high."}, "notes": ["It is in a supercell of 60 atoms that repeats every 10.0 Å.", "In the compound the chemical potential of As is at most its element's, and wherever it is lower, the vacancy costs less by as much.", "Only the neutral defect was calculated, though in a crystal with a gap a charged one may cost less.", "An element's sites are numbered in the order in which the structure lists them.", "The remaining notes are on the crystal's structure and ground state.", "The gap in r²SCAN+rVV10 is typically 20 to 30% too narrow, by our tests."], "values": {"formation_energy_with_its_atom_put_in_its_element_eV": 1.4, "the_same_with_no_atom_moved_eV": 3.09, "element_as": "grey As (space group R-3m)", "change_of_net_moment_muB": 1.0}, "structure": {"cell": {"a": 4.327, "b": 10.001, "c": 12.799, "beta": 109.23}, "sites": [["As", "4e", 0.1074, 0.1756, 0.4892], ["As", "4e", 0.374, 0.1972, 0.7646], ["Se", "4e", 0.1291, 0.6195, 0.5972], ["Se", "4e", 0.3164, 0.0914, 0.3468], ["Se", "4e", 0.4409, 0.7022, 0.3782]], "relaxed_in": "r²SCAN+rVV10", "starting_structure": "a measured one from the Crystallography Open Database"}, "ground_state": {"method": "r²SCAN+rVV10", "program": "dft", "energy_above_hull_meV_per_atom": 0, "magnetic_order": "none"}, "notes_on_the_results": {"notes": ["Of the sites that DFT relaxed, the cheapest is As1.", "Relaxing moves the nearest atoms: 3 Se by between 1.92 Å inwards and 0.12 Å outwards. One Se atom moves into the empty site and leaves its own, so the defect is an antisite beside a vacancy of Se. The distances that shorten by 0.4 Å or more, to under 3.6 Å, are 1 Se–Se from 3.67 to 2.35 Å, 1 Se–Se from 3.45 to 2.39 Å and 1 As–Se from 4.79 to 3.41 Å.", "The crystal's gap in r²SCAN+rVV10 is 1.50 eV, and the vacancy leaves 1.0 electrons in it, about 0.4 eV above the valence band. Its empty levels lie down to about 0.2 eV under the conduction band.", "A learned potential (PET-OMat) gave DFT its first guesses. It also pushed the atoms around this vacancy to look for other minima, and the lowest that it reached in that way led DFT to a higher form. From the undistorted crystal, DFT reached the same energy. Six further starting structures for DFT had a new bond between two of the vacancy's anions. Those gave no clearly lower form. Also relaxed: As2 from its first guess, 0.07 eV higher (its largest move is Se's 1.05 Å and its shortest new contact is Se–Se at 2.34 Å); As2 from a starting structure with bonded anions, 0.16 eV higher (its largest move is Se's 2.04 Å, its shortest new contact is Se–Se at 2.35 Å and its highest filled level lies about 0.3 eV above the valence band); As2 from a starting structure with bonded anions, 0.26 eV higher (its largest move is Se's 2.09 Å and its shortest new contact is Se–Se at 2.33 Å); As1 from a starting structure with bonded anions, 0.28 eV higher; As2 from a pushed guess, 0.55 eV higher; As1 from a pushed guess, 0.61 eV higher; As1 from a starting structure with bonded anions, 0.92 eV higher."]}, "run_times": {"this_property": ["The learned potential PET-OMat, relaxations of a supercell with a vacancy (59 atoms, 2 defect positions): 39 s on 16 vCPUs (Intel Xeon).", "r²SCAN+rVV10 relaxation in a fixed cell, 5 runs (4 k-points): from 4 s (60 atoms, 5 steps) to 6 s (59 atoms, 14 steps) on one H100 GPU, summing to 26 s.", "r²SCAN+rVV10 relaxation in a fixed cell, 18 runs (59 atoms, 4 k-points): from 53 s (6 steps) to 6.7 min (spin-polarised, 8 steps) on 16 vCPUs, summing to 40 min.", "r²SCAN+rVV10 relaxation in a fixed cell, 2 runs (59 atoms, 4 k-points): 2.9 min (10 steps) and 11 min (8 steps) on 4 vCPUs (AMD EPYC).", "r²SCAN+rVV10 single point, 22 runs (59 atoms, 4 k-points, spin-polarised): 25 to 92 s each on 16 vCPUs, summing to 17 min.", "r²SCAN+rVV10 single point, 4 runs: from 21 s (20 atoms, 12 k-points) to 4.2 min (59 atoms, 4 k-points, spin-polarised) on 4 vCPUs, summing to 8.8 min.", "r²SCAN+rVV10 single point, 4 runs (59 atoms, spin-polarised): from 4 s (4 k-points) to 6 s (12 k-points) on one H100 GPU, summing to 20 s.", "Together these used 17 vCPU-hours and 46 s of an H100.", "Its runs, timed or not, include those on the perfect crystal, but not any shared ones behind its element's energy."]}}